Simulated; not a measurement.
{"formula": "TlNdP2S7", "space_group": "P2_1/c", "property": "relaxed structure and formation energy", "method": {"name": "r²SCAN+rVV10", "program": "our DFT code"}, "notes": ["A learned potential took the relaxation's first steps, and DFT finished it. No distortion of lower symmetry was looked for, except any that an order of spins or orbitals brings, so the crystal may be unstable against one.", "The values with spin–orbit coupling rest on a further run, with no atom moved. All the others leave it out. In our tests on six compounds, our DFT code and VASP differed by 0.01 eV per atom on average in the coupling's effect on the formation energy.", "The hull is built from a list of measured and predicted phases of these elements, in the same method. Most of those were relaxed by a learned potential and then loosely by DFT, which in a few left the potential's cell as it was.", "A label such as P1 counts that element's sites, in the structure's order.", "Our list of phases has no other structure of this formula, so none was compared.", "Nd is calculated as trivalent, with its 4f electrons held in the core, so their moment and levels are left out. Its PAW file is pslibrary's, regenerated with an added f projector that was set by agreement with VASP.", "Holding 4f in the core leaves false steps in formation energy from one lanthanide to the next. The energy above the hull mostly cancels these steps. A frozen 4f shell overstates the lanthanides' contraction. In our r²SCAN tests against measured cells, insulators' volumes were typically 2% too large with Pr or Nd and 1 to 2% too small with Dy to Tm, against 0.5% too large with Y, La or Lu.", "The gap in r²SCAN+rVV10 is usually too narrow, but the 4f levels that are left out, above all Pr's and Tb's, can really lie inside a wide gap, and make the real one narrower still.", "Its values with spin–orbit coupling are our DFT code's without it, plus the changes that VASP finds in r²SCAN, since our DFT code can't add it with our PAW files that hold 4f electrons in the core."], "structure": {"cell": {"a": 9.633, "b": 12.268, "c": 9.019, "beta": 90.37}, "sites": [["Tl", "4e", 0.1056, 0.1898, 0.1262], ["Nd", "4e", 0.3551, 0.643, 0.6075], ["P", "4e", 0.2213, 0.5991, 0.9768], ["P", "4e", 0.3124, 0.0384, 0.8003], ["S", "4e", 0.1228, 0.7048, 0.1115], ["S", "4e", 0.1249, 0.5544, 0.789], ["S", "4e", 0.1597, 0.523, 0.4278], ["S", "4e", 0.2476, 0.0569, 0.5764], ["S", "4e", 0.3503, 0.1959, 0.8547], ["S", "4e", 0.4093, 0.6652, 0.9285], ["S", "4e", 0.4819, 0.5596, 0.3181]], "relaxed_in": "r²SCAN+rVV10", "before_relaxation": {"source": "a calculated one from the Materials Project", "space_group": "P2_1/c", "cell": {"a": 9.892, "b": 12.526, "c": 9.098, "beta": 90.49}, "sites": [["Tl", "4e", 0.1041, 0.1889, 0.1281], ["Nd", "4e", 0.3563, 0.6428, 0.607], ["P", "4e", 0.2244, 0.6008, 0.9772], ["P", "4e", 0.3136, 0.0372, 0.8028], ["S", "4e", 0.1284, 0.7064, 0.1102], ["S", "4e", 0.1316, 0.5562, 0.7891], ["S", "4e", 0.1642, 0.5231, 0.4301], ["S", "4e", 0.2489, 0.0533, 0.5782], ["S", "4e", 0.3521, 0.1923, 0.8532], ["S", "4e", 0.4082, 0.6665, 0.9284], ["S", "4e", 0.48, 0.558, 0.3218]]}}, "values": {"formation_energy_eV_per_atom": -0.9, "energy_above_hull_meV_per_atom": 0, "band_gap_eV": 2.71, "gap_is_direct": false, "least_direct_gap_eV": 2.72, "density_g_per_cm3": 3.96, "volume_Å3_per_atom": 24.22, "magnetic_order_without_4f_moments": "none", "formation_energy_with_spin_orbit_eV_per_atom": -0.886, "band_gap_with_spin_orbit_eV": 2.68, "least_direct_gap_with_spin_orbit_eV": 2.69, "dimensions_of_bonding": 3, "is_polar": false, "nearest_neighbours_Å": {"P–S": 2.0, "Nd–S": 2.88, "Tl–S": 3.21}, "neighbours": {"Tl": "8 S at 3.21 to 3.43 Å [1 more S at 3.92 Å]", "Nd": "8 S at 2.88 to 3.06 Å", "P1 and P2": "4 S at 2.00 to 2.13 Å", "S1, S3 and S5": "1 P at 2.02 to 2.03 Å, 1 Nd at 2.88 to 2.93 Å and 2 Tl at 3.21 to 3.42 Å", "S2": "1 P at 2.00 Å, 1 Nd at 2.97 Å and 1 Tl at 3.34 Å", "S4": "2 P at 2.12 and 2.13 Å (110° apart) and 1 Tl at 3.43 Å", "S6 and S7": "1 P at 2.03 Å and 2 Nd at 2.90 to 3.06 Å"}, "lowest_mixture_of_other_formulas": [{"formula": "NdPS4", "space_group": "I4_1/acd", "share_of_atoms": 0.545, "formation_energy_eV_per_atom": -1.266, "structure_is_from": "the Materials Project"}, {"formula": "Tl2P2S6", "space_group": "Immm", "share_of_atoms": 0.455, "formation_energy_eV_per_atom": -0.418, "structure_is_from": "the Materials Project"}], "energy_above_that_mixture_meV_per_atom": -19}, "notes_on_the_results": {"notes": ["Through its 8 S, Tl shares edges with 3 Tl, 2 Nd and 2 P, and corners with 3 Nd and 5 P. Through its 8 S, Nd shares edges with 2 Tl, 1 Nd and 4 P, and corners with 3 Tl and 2 Nd. Through its 4 S, P1 shares edges with 2 Nd, and corners with 4 Tl and 1 P (P–S–P 110°). Through its 4 S, P2 shares edges with 2 Tl and 2 Nd, and corners with 1 Tl and 1 P (P–S–P 110°).", "The formation energy is relative to hcp Tl, double hcp Nd, black P (measured enthalpies usually start from red P or else from white P, which lies higher) and orthorhombic S₈.", "The relaxed crystal is itself among the listed phases, one from the Materials Project, and the Materials Project or the COD lists a sample in its space group.", "No moments survive from a start with parallel spins.", "The band gap is indirect, from a point near k = (0.09, 0, 0.13) to Γ. At their nearest, the two edges' k-points lie 0.11 Å⁻¹ apart. The least direct gap lies at Γ. Here k is in the reciprocal axes of the conventional cell.", "In VASP's r²SCAN, the gap with spin–orbit coupling is 2.70 eV, against 2.74 eV without it."], "on_the_method": {"known_error": "On compounds with a large volume per atom in our tests, it missed measured formation enthalpies by 0.06 eV per atom and volumes by 1.7% on average. Its competing phases and elements may have used any of our builds. Put on one zero, their energies agreed within 0.13 meV per atom in nine of ten, but about one magnetic run in fifty ended in another state."}}, "run_times": {"relaxation_and_ground_state": ["The learned potential PET-OMat, first guess at the structure, which DFT may not use (44 atoms): 13 s on 4 vCPUs (AMD EPYC).", "Our DFT code, r²SCAN+rVV10 single point (44 atoms, 12 k-points, spin-polarised): 14 s on 16 vCPUs (AMD EPYC).", "Our DFT code, r²SCAN+rVV10 relaxation, 2 runs (44 atoms): 24 s (36 k-points, 2 steps) and 43 s (12 k-points, 9 steps) on 16 vCPUs (AMD EPYC).", "Our DFT code, r²SCAN+rVV10 single point with band energies, 2 runs (44 atoms, 12 k-points): 19 s (bands at 16 k-points) and 41 s (bands at 54 k-points) on 16 vCPUs (AMD EPYC)."]}}